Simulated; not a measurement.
{"series": "A free film of a compound in the phase rutile (P4₂/mnm) with (110) faces, 6 layers of cations thick, in a 2×1 cell, at its crystal's own lattice, bare, doped with 1 × (1 Ge for the host's cation) in the cell", "what_changes": "the compound", "about": "These values are gathered from the members' own records, and the series may have further members that aren't given here. A pair of members is compared in the methods that have both. The methods disagree on it if two put it in opposite orders, each by more than any stated margin, and it's otherwise too close to tell if one is within that margin. Signs are counted likewise. A percentage is null where the mean size is within the margin. Agreement between methods doesn't show that they're right.", "quantities": [{"quantity": "the segregation energy from the middle to the top layer, in eV for each atom of the first-named dopant", "methods_and_checks": ["Single points, in VASP unless another code is named, on r²SCAN+rVV10 structures that the learned potential PET-MAD searched, at 0 K with static nuclei. One-shot HSE06 is HSE06's energy and levels on r²SCAN+rVV10's orbitals, without self-consistency. Each member is in the lowest form that was found to keep its phase and its dopants' depth, and their sites in those needn't be alike. r²SCAN+rVV10's segregation energies, against 4 estimated from annealed surfaces (Y in ZrO2 and Al2O3, Ca in MgO and Mg in Al2O3): 143% off on average (our mark is 50%), and 3 are too large in size; 4 of 4 have the right sign. This missed our marks. Their trends across dopants, and the solution energies, are unchecked. A search with twice the effort, from another seed, found a lower form, by over 0.05 eV a cell, in 3 of 35 of the dopants' depths that keep their phase. The largest gain was 1.05 eV a cell, or 70% of their mean solution energy."], "members": [{"member": "TiO2", "r²SCAN+rVV10": -0.062, "r²SCAN": -0.067, "PBEsol": -0.069, "LDA": -0.071, "one-shot HSE06": -0.105}, {"member": "SnO2", "r²SCAN+rVV10": -0.147, "r²SCAN": -0.158, "PBEsol": -0.132, "LDA": -0.09, "one-shot HSE06": -0.136}], "agreement": {"margin": 0.03, "all methods": {"on_each_member's_sign": {"agree": 2, "disagree": 0}, "on_each_pair's_order": {"agree": 0, "disagree": 0, "too_close_to_tell": 1}}, "r²SCAN against r²SCAN+rVV10": {"on_each_member's_sign": {"agree": 2, "disagree": 0}, "on_each_pair's_order": {"agree": 1, "disagree": 0}, "mean_difference": -0.008, "mean_absolute_difference_as_percent_of_the_mean_size": 7.7, "mean_absolute_difference_in_changes_between_members_as_percent_of_their_mean_size": 7.1}, "PBEsol against r²SCAN+rVV10": {"on_each_member's_sign": {"agree": 2, "disagree": 0}, "on_each_pair's_order": {"agree": 1, "disagree": 0}, "mean_difference": 0.004, "mean_absolute_difference_as_percent_of_the_mean_size": 10.5, "mean_absolute_difference_in_changes_between_members_as_percent_of_their_mean_size": 25.9}, "LDA against r²SCAN+rVV10": {"on_each_member's_sign": {"agree": 2, "disagree": 0}, "on_each_pair's_order": {"agree": 0, "disagree": 0, "too_close_to_tell": 1}, "mean_difference": 0.024, "mean_absolute_difference_as_percent_of_the_mean_size": 31.6, "mean_absolute_difference_in_changes_between_members_as_percent_of_their_mean_size": 77.6}, "one-shot HSE06 against r²SCAN+rVV10": {"on_each_member's_sign": {"agree": 2, "disagree": 0}, "on_each_pair's_order": {"agree": 1, "disagree": 0}, "mean_difference": -0.016, "mean_absolute_difference_as_percent_of_the_mean_size": 25.8, "mean_absolute_difference_in_changes_between_members_as_percent_of_their_mean_size": 63.5}}}, {"quantity": "the segregation energy from the middle to the second layer, in eV for each atom of the first-named dopant", "methods_and_checks": ["Single points, in VASP unless another code is named, on r²SCAN+rVV10 structures that the learned potential PET-MAD searched, at 0 K with static nuclei. One-shot HSE06 is HSE06's energy and levels on r²SCAN+rVV10's orbitals, without self-consistency. Each member is in the lowest form that was found to keep its phase and its dopants' depth, and their sites in those needn't be alike. r²SCAN+rVV10's segregation energies, against 4 estimated from annealed surfaces (Y in ZrO2 and Al2O3, Ca in MgO and Mg in Al2O3): 143% off on average (our mark is 50%), and 3 are too large in size; 4 of 4 have the right sign. This missed our marks. Their trends across dopants, and the solution energies, are unchecked. A search with twice the effort, from another seed, found a lower form, by over 0.05 eV a cell, in 3 of 35 of the dopants' depths that keep their phase. The largest gain was 1.05 eV a cell, or 70% of their mean solution energy."], "members": [{"member": "TiO2", "r²SCAN+rVV10": -0.017, "r²SCAN": -0.015, "PBEsol": -0.011, "LDA": -0.018, "one-shot HSE06": -0.014}, {"member": "SnO2", "r²SCAN+rVV10": -0.046, "r²SCAN": -0.052, "PBEsol": -0.064, "LDA": -0.03, "one-shot HSE06": -0.038}], "agreement": {"margin": 0.03, "all methods": {"on_each_member's_sign": {"agree": 0, "disagree": 0, "too_close_to_tell": 2}, "on_each_pair's_order": {"agree": 0, "disagree": 0, "too_close_to_tell": 1}}, "r²SCAN against r²SCAN+rVV10": {"on_each_member's_sign": {"agree": 1, "disagree": 0, "too_close_to_tell": 1}, "on_each_pair's_order": {"agree": 0, "disagree": 0, "too_close_to_tell": 1}, "mean_difference": -0.002, "mean_absolute_difference_as_percent_of_the_mean_size": 12.7, "mean_absolute_difference_in_changes_between_members_as_percent_of_their_mean_size": null}, "PBEsol against r²SCAN+rVV10": {"on_each_member's_sign": {"agree": 1, "disagree": 0, "too_close_to_tell": 1}, "on_each_pair's_order": {"agree": 0, "disagree": 0, "too_close_to_tell": 1}, "mean_difference": -0.006, "mean_absolute_difference_as_percent_of_the_mean_size": 38.1, "mean_absolute_difference_in_changes_between_members_as_percent_of_their_mean_size": null}, "LDA against r²SCAN+rVV10": {"on_each_member's_sign": {"agree": 0, "disagree": 0, "too_close_to_tell": 2}, "on_each_pair's_order": {"agree": 0, "disagree": 0, "too_close_to_tell": 1}, "mean_difference": 0.0075, "mean_absolute_difference_as_percent_of_the_mean_size": 27.0, "mean_absolute_difference_in_changes_between_members_as_percent_of_their_mean_size": null}, "one-shot HSE06 against r²SCAN+rVV10": {"on_each_member's_sign": {"agree": 1, "disagree": 0, "too_close_to_tell": 1}, "on_each_pair's_order": {"agree": 0, "disagree": 0, "too_close_to_tell": 1}, "mean_difference": 0.0055, "mean_absolute_difference_as_percent_of_the_mean_size": 17.5, "mean_absolute_difference_in_changes_between_members_as_percent_of_their_mean_size": null}}}, {"quantity": "the segregation energy from the second to the top layer, in eV for each atom of the first-named dopant", "methods_and_checks": ["Single points, in VASP unless another code is named, on r²SCAN+rVV10 structures that the learned potential PET-MAD searched, at 0 K with static nuclei. One-shot HSE06 is HSE06's energy and levels on r²SCAN+rVV10's orbitals, without self-consistency. Each member is in the lowest form that was found to keep its phase and its dopants' depth, and their sites in those needn't be alike. r²SCAN+rVV10's segregation energies, against 4 estimated from annealed surfaces (Y in ZrO2 and Al2O3, Ca in MgO and Mg in Al2O3): 143% off on average (our mark is 50%), and 3 are too large in size; 4 of 4 have the right sign. This missed our marks. Their trends across dopants, and the solution energies, are unchecked. A search with twice the effort, from another seed, found a lower form, by over 0.05 eV a cell, in 3 of 35 of the dopants' depths that keep their phase. The largest gain was 1.05 eV a cell, or 70% of their mean solution energy."], "members": [{"member": "TiO2", "r²SCAN+rVV10": -0.045, "r²SCAN": -0.052, "PBEsol": -0.058, "LDA": -0.053, "one-shot HSE06": -0.092}, {"member": "SnO2", "r²SCAN+rVV10": -0.101, "r²SCAN": -0.106, "PBEsol": -0.068, "LDA": -0.06, "one-shot HSE06": -0.099}], "agreement": {"margin": 0.03, "all methods": {"on_each_member's_sign": {"agree": 2, "disagree": 0}, "on_each_pair's_order": {"agree": 0, "disagree": 0, "too_close_to_tell": 1}}, "r²SCAN against r²SCAN+rVV10": {"on_each_member's_sign": {"agree": 2, "disagree": 0}, "on_each_pair's_order": {"agree": 1, "disagree": 0}, "mean_difference": -0.006, "mean_absolute_difference_as_percent_of_the_mean_size": 8.2, "mean_absolute_difference_in_changes_between_members_as_percent_of_their_mean_size": 3.6}, "PBEsol against r²SCAN+rVV10": {"on_each_member's_sign": {"agree": 2, "disagree": 0}, "on_each_pair's_order": {"agree": 0, "disagree": 0, "too_close_to_tell": 1}, "mean_difference": 0.01, "mean_absolute_difference_as_percent_of_the_mean_size": 31.5, "mean_absolute_difference_in_changes_between_members_as_percent_of_their_mean_size": 82.1}, "LDA against r²SCAN+rVV10": {"on_each_member's_sign": {"agree": 2, "disagree": 0}, "on_each_pair's_order": {"agree": 0, "disagree": 0, "too_close_to_tell": 1}, "mean_difference": 0.0165, "mean_absolute_difference_as_percent_of_the_mean_size": 33.6, "mean_absolute_difference_in_changes_between_members_as_percent_of_their_mean_size": 87.5}, "one-shot HSE06 against r²SCAN+rVV10": {"on_each_member's_sign": {"agree": 2, "disagree": 0}, "on_each_pair's_order": {"agree": 0, "disagree": 0, "too_close_to_tell": 1}, "mean_difference": -0.0225, "mean_absolute_difference_as_percent_of_the_mean_size": 33.6, "mean_absolute_difference_in_changes_between_members_as_percent_of_their_mean_size": 87.5}}}, {"quantity": "the solution energy in the middle, against the dopants' and the host's own compounds, in eV for each atom of the first-named dopant", "methods_and_checks": ["Single points, in VASP unless another code is named, on r²SCAN+rVV10 structures that the learned potential PET-MAD searched, at 0 K with static nuclei. One-shot HSE06 is HSE06's energy and levels on r²SCAN+rVV10's orbitals, without self-consistency. Each member is in the lowest form that was found to keep its phase and its dopants' depth, and their sites in those needn't be alike. r²SCAN+rVV10's segregation energies, against 4 estimated from annealed surfaces (Y in ZrO2 and Al2O3, Ca in MgO and Mg in Al2O3): 143% off on average (our mark is 50%), and 3 are too large in size; 4 of 4 have the right sign. This missed our marks. Their trends across dopants, and the solution energies, are unchecked. A search with twice the effort, from another seed, found a lower form, by over 0.05 eV a cell, in 3 of 35 of the dopants' depths that keep their phase. The largest gain was 1.05 eV a cell, or 70% of their mean solution energy."], "members": [{"member": "TiO2", "r²SCAN+rVV10": 0.317, "r²SCAN": 0.299, "PBEsol": 0.284, "LDA": 0.351, "one-shot HSE06": 0.35}, {"member": "SnO2", "r²SCAN+rVV10": 0.563, "r²SCAN": 0.529, "PBEsol": 0.457, "LDA": 0.609, "one-shot HSE06": 0.611}], "agreement": {"margin": 0.03, "all methods": {"on_each_member's_sign": {"agree": 2, "disagree": 0}, "on_each_pair's_order": {"agree": 1, "disagree": 0}}, "r²SCAN against r²SCAN+rVV10": {"on_each_member's_sign": {"agree": 2, "disagree": 0}, "on_each_pair's_order": {"agree": 1, "disagree": 0}, "mean_difference": -0.026, "mean_absolute_difference_as_percent_of_the_mean_size": 5.9, "mean_absolute_difference_in_changes_between_members_as_percent_of_their_mean_size": 6.5}, "PBEsol against r²SCAN+rVV10": {"on_each_member's_sign": {"agree": 2, "disagree": 0}, "on_each_pair's_order": {"agree": 1, "disagree": 0}, "mean_difference": -0.0695, "mean_absolute_difference_as_percent_of_the_mean_size": 15.8, "mean_absolute_difference_in_changes_between_members_as_percent_of_their_mean_size": 29.7}, "LDA against r²SCAN+rVV10": {"on_each_member's_sign": {"agree": 2, "disagree": 0}, "on_each_pair's_order": {"agree": 1, "disagree": 0}, "mean_difference": 0.04, "mean_absolute_difference_as_percent_of_the_mean_size": 9.1, "mean_absolute_difference_in_changes_between_members_as_percent_of_their_mean_size": 4.9}, "one-shot HSE06 against r²SCAN+rVV10": {"on_each_member's_sign": {"agree": 2, "disagree": 0}, "on_each_pair's_order": {"agree": 1, "disagree": 0}, "mean_difference": 0.0405, "mean_absolute_difference_as_percent_of_the_mean_size": 9.2, "mean_absolute_difference_in_changes_between_members_as_percent_of_their_mean_size": 6.1}}}, {"quantity": "the solution energy in the top layer, against the dopants' and the host's own compounds, in eV for each atom of the first-named dopant", "methods_and_checks": ["Single points, in VASP unless another code is named, on r²SCAN+rVV10 structures that the learned potential PET-MAD searched, at 0 K with static nuclei. One-shot HSE06 is HSE06's energy and levels on r²SCAN+rVV10's orbitals, without self-consistency. Each member is in the lowest form that was found to keep its phase and its dopants' depth, and their sites in those needn't be alike. r²SCAN+rVV10's segregation energies, against 4 estimated from annealed surfaces (Y in ZrO2 and Al2O3, Ca in MgO and Mg in Al2O3): 143% off on average (our mark is 50%), and 3 are too large in size; 4 of 4 have the right sign. This missed our marks. Their trends across dopants, and the solution energies, are unchecked. A search with twice the effort, from another seed, found a lower form, by over 0.05 eV a cell, in 3 of 35 of the dopants' depths that keep their phase. The largest gain was 1.05 eV a cell, or 70% of their mean solution energy."], "members": [{"member": "TiO2", "r²SCAN+rVV10": 0.255, "r²SCAN": 0.232, "PBEsol": 0.215, "LDA": 0.28, "one-shot HSE06": 0.245}, {"member": "SnO2", "r²SCAN+rVV10": 0.416, "r²SCAN": 0.371, "PBEsol": 0.325, "LDA": 0.519, "one-shot HSE06": 0.475}], "agreement": {"margin": 0.03, "all methods": {"on_each_member's_sign": {"agree": 2, "disagree": 0}, "on_each_pair's_order": {"agree": 1, "disagree": 0}}, "r²SCAN against r²SCAN+rVV10": {"on_each_member's_sign": {"agree": 2, "disagree": 0}, "on_each_pair's_order": {"agree": 1, "disagree": 0}, "mean_difference": -0.034, "mean_absolute_difference_as_percent_of_the_mean_size": 10.1, "mean_absolute_difference_in_changes_between_members_as_percent_of_their_mean_size": 13.7}, "PBEsol against r²SCAN+rVV10": {"on_each_member's_sign": {"agree": 2, "disagree": 0}, "on_each_pair's_order": {"agree": 1, "disagree": 0}, "mean_difference": -0.0655, "mean_absolute_difference_as_percent_of_the_mean_size": 19.5, "mean_absolute_difference_in_changes_between_members_as_percent_of_their_mean_size": 31.7}, "LDA against r²SCAN+rVV10": {"on_each_member's_sign": {"agree": 2, "disagree": 0}, "on_each_pair's_order": {"agree": 1, "disagree": 0}, "mean_difference": 0.064, "mean_absolute_difference_as_percent_of_the_mean_size": 19.1, "mean_absolute_difference_in_changes_between_members_as_percent_of_their_mean_size": 48.4}, "one-shot HSE06 against r²SCAN+rVV10": {"on_each_member's_sign": {"agree": 2, "disagree": 0}, "on_each_pair's_order": {"agree": 1, "disagree": 0}, "mean_difference": 0.0245, "mean_absolute_difference_as_percent_of_the_mean_size": 10.3, "mean_absolute_difference_in_changes_between_members_as_percent_of_their_mean_size": 42.9}}}, {"quantity": "the change in the top's vacuum level over the bottom's, with the dopants in the top layer, in eV", "methods_and_checks": ["Single points, in VASP unless another code is named, on r²SCAN+rVV10 structures that the learned potential PET-MAD searched, at 0 K with static nuclei. One-shot HSE06 is HSE06's energy and levels on r²SCAN+rVV10's orbitals, without self-consistency. Each member is in the lowest form that was found to keep its phase and its dopants' depth, and their sites in those needn't be alike. It hasn't been checked against measurements. A search with twice the effort, from another seed, found a lower form, by over 0.05 eV a cell, in 3 of 35 of the dopants' depths that keep their phase. The largest gain was 1.05 eV a cell, or 70% of their mean solution energy. A doped film often has several nearly tied forms, and which is lowest can change the vacuum's step by 1 eV, or as much as its whole size."], "members": [{"member": "TiO2", "r²SCAN+rVV10": 0.02, "r²SCAN": 0.02, "PBEsol": 0.02, "LDA": 0.02}, {"member": "SnO2", "r²SCAN+rVV10": 0.22, "r²SCAN": 0.22, "PBEsol": 0.21, "LDA": 0.21}], "agreement": {"margin": 0.05, "all methods": {"on_each_member's_sign": {"agree": 1, "disagree": 0, "too_close_to_tell": 1}, "on_each_pair's_order": {"agree": 1, "disagree": 0}}, "r²SCAN against r²SCAN+rVV10": {"on_each_member's_sign": {"agree": 1, "disagree": 0, "too_close_to_tell": 1}, "on_each_pair's_order": {"agree": 1, "disagree": 0}, "mean_difference": 0.0, "mean_absolute_difference_as_percent_of_the_mean_size": 0.0, "mean_absolute_difference_in_changes_between_members_as_percent_of_their_mean_size": 0.0}, "PBEsol against r²SCAN+rVV10": {"on_each_member's_sign": {"agree": 1, "disagree": 0, "too_close_to_tell": 1}, "on_each_pair's_order": {"agree": 1, "disagree": 0}, "mean_difference": -0.005, "mean_absolute_difference_as_percent_of_the_mean_size": 4.2, "mean_absolute_difference_in_changes_between_members_as_percent_of_their_mean_size": 5.0}, "LDA against r²SCAN+rVV10": {"on_each_member's_sign": {"agree": 1, "disagree": 0, "too_close_to_tell": 1}, "on_each_pair's_order": {"agree": 1, "disagree": 0}, "mean_difference": -0.005, "mean_absolute_difference_as_percent_of_the_mean_size": 4.2, "mean_absolute_difference_in_changes_between_members_as_percent_of_their_mean_size": 5.0}}}]}